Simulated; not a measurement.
{"formula": "KBi4F13", "space_group": "I-4", "property": "effective masses", "method": {"name": "r²SCAN without spin–orbit coupling or phonons, as the bare bands' conductivity masses, averaged over each edge's carriers at 300 K", "program": "The DFT code and BoltzTraP2 26.3.1"}, "notes": ["A carrier's mass is the harmonic mean over directions.", "The distance to the next band is the least at one k-point, among the states within 0.1 eV of the edge.", "Spin–orbit coupling on its heavy atoms can change the masses markedly.", "Coordinates of k are in the reciprocal axes of the conventional cell.", "The remaining notes are on the crystal's structure and ground state.", "Without spin–orbit coupling, the gap in r²SCAN of a compound of Pb, Bi or Po can be far wider than the real one, as it is in PbTe and Bi₂Te₃.", "With spin–orbit coupling a gap in r²SCAN is usually too narrow, so it needn't be nearer the real one than the gap without."], "caution": "Some of these results are doubtful; see the notes after them.", "values": {"electron_mass_mₑ": 2.1, "electron_masses_by_direction_mₑ": {"in the ab plane": 5.2, "along c": 0.94}, "electron_density_of_states_mass_mₑ": 4.6, "effective_density_of_conduction_states_at_300_K_per_cm3": 2.5e+20, "conduction_bottom_at": "near k = (0, 0, 0.57)", "distance_to_the_next_conduction_band_eV": 0.38, "hole_mass_mₑ": 6.1, "hole_masses_by_direction_mₑ": {"in the ab plane": 7.7, "along c": 4.2}, "hole_density_of_states_mass_mₑ": 7.5, "effective_density_of_valence_states_at_300_K_per_cm3": 5.1e+20, "valence_top_at": "zone-boundary point k = (0.5, 0.5, 0)", "distance_to_the_next_valence_band_eV": 0.06}, "structure": {"cell": {"a": 9.131, "c": 6.227}, "sites": [["K", "2a", 0, 0, 0], ["Bi", "8g", 0.0552, 0.2998, 0.5072], ["F", "2c", 0, 0.5, 0.25], ["F", "8g", 0.0636, 0.3579, 0.893], ["F", "8g", 0.0879, 0.8561, 0.6723], ["F", "8g", 0.118, 0.7664, 0.2759]], "relaxed_in": "r²SCAN", "starting_structure": "a guess, made by putting other elements into another crystal's structure, and relaxing or resizing it with learned potentials"}, "ground_state": {"method": "r²SCAN", "program": "dft", "energy_above_hull_meV_per_atom": 0, "magnetic_order": "none"}, "notes_on_the_results": {"on_the_method": {"known_error": "We have no test on bands as narrow as its holes', whose masses depend strongly on the functional, and whose real carriers often hop as small polarons."}}, "run_times": {"this_property": ["r²SCAN single point with band energies (18 atoms, 32 k-points, bands at 42 k-points): 30 s on 4 vCPUs (Intel Xeon).", "r²SCAN single point with band energies, 4 runs (18 atoms, 32 k-points): from 28 s to 56 s (both of those: bands at 320 k-points) on 16 vCPUs (Intel Xeon), summing to 2.8 min.", "BoltzTraP2, band interpolation and Boltzmann transport (18 atoms, 6 bands, 518 irreducible k-points): 5 s on 4 vCPUs (Intel Xeon).", "Together these used 47 vCPU-minutes."]}}